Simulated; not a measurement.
{"material": "ZnO with Ca on 8.33% of the cation sites, as a (0001) film at -2% biaxial strain", "wanted": "its permittivity, stiffness and piezoelectric constants", "series": ["ZnO with 4 X on cation sites, in a cell of 48 formula units, as a film at -2% strain: the element X changes", "ZnO with 4 Ca on cation sites, in a cell of 48 formula units, as a film: the strain changes", "ZnO with n Ca on cation sites, in a cell of 48 formula units, as a film at -2% strain: the number n changes"], "method": "Plane-wave PAW DFT in our DFT code, at 0 K, in a neutral periodic cell of 48 formula units, Zn44Ca4O48, with a smooth cutoff centred at 570 eV (510 in HSE06). Structures were searched with the learned potential PET-MAD, and relaxed on the forces of r²SCAN+rVV10. The cations are in one fixed quasi-random arrangement. The film is a bulk cell with no surfaces, whose plane is held at this strain from the same composition's stress-free wurtzite phase (positive is tensile). Its height is free. Values in r²SCAN, PBEsol and LDA are each relaxed again in that functional, on its own lattice. Gaps are between the last filled and the first empty level on four k-points that include Γ, after a search for lower electronic states, and HSE06's are on the r²SCAN+rVV10 structures. Optical permittivities and Born charges are by perturbation theory, on k-points that our DFT code refines. The ions' harmonic response, the stiffness and the Berry phases are by finite differences on a shifted 2×2×2 k-mesh.", "definitions": "Permittivities are relative and at fixed strain, stiffnesses are at fixed field, and piezoelectric constants are the proper ones. All are those of one domain, with no part from moving walls, hopping defects or a change of phase. Axis 3 is c, from a cation to the anion that it bonds along c, and the tensors are averaged about it. d33f = e33/C33 and e31f = e31 − e33·C13/C33 are a clamped film's, kt² = e33²/(e33² + ε₀·ε33·C33), and the sound speed is the longitudinal one at open circuit. Stiffnesses are the slopes of the stress in the strained state, and C13 is that of σ3. The effective polar frequency is that at which one vibration with all the Born charges' strength would give the ions' part of the permittivity. The shifts are means along axis 3, for a field or a strain along it, and linearity is tested only there. Coordinations are Hoppe's effective ones.", "known_errors": ["Mean errors of r²SCAN+rVV10 against measurements at room temperature, with marks that were set beforehand: undoped wurtzites' stiffness, 5% on 15 values (mark 10%); undoped wurtzites' piezoelectric constants, 17% on 6 values (mark 20%); undoped wurtzites' static permittivity, 8% on 5 values (mark 15%); d33 in wurtzite alloys other than AlScN, 57% on 4 values (mark 30%), which misses; their gain in d33, 37% on 6 changes with doping (mark 50%); wurtzites' optical permittivity, 12% on 11 values (mark 10%) and 37% on 5 changes with doping (mark 50%), which misses.", "For ZnO and its alloys alone, the sizes were off by these amounts: static permittivity +12 to +18% (2 values); constants e +9 to +43% (3 values); constants d +71 to +122% (2 values); stiffness −19 to +14% (5 values); optical permittivity +13 to +20% (7 values).", "Most alloys' measured values are films' or resonators', and laboratories differ by up to about half, so that error may not all be the method's. Strained films, GaN's piezoelectric constants and hosts other than AlN, GaN and ZnO weren't checked against measurements.", "Against denser k-meshes, in three alloys, the semilocal permittivities, stiffnesses and e33 moved by 0.2% at most, and the shears' e by under 2%.", "In 8 polar cells VASP, along our DFT code's patterns of shifts, differed on average by 12.6% in the ions' part of ε33, 1.2% in e33 and 0.3% in C33.", "In 12 nitride alloys, the standard deviation between two or three quasi-random arrangements was 0 to 8% in e33, 1 to 12% in d33f and 0 to 5% in ε33."], "phases": {"wurtzite": {"static_permittivity_33": {"r²SCAN+rVV10": 9.08, "r²SCAN": 9.21, "PBEsol": 10.15, "LDA": 9.5}, "static_permittivity_11": {"r²SCAN+rVV10": 8.32, "r²SCAN": 8.37, "PBEsol": 9.3, "LDA": 8.78}, "optical_permittivity_33": {"r²SCAN+rVV10": 4.32, "r²SCAN": 4.28, "PBEsol": 5.0, "LDA": 4.86}, "optical_permittivity_11": {"r²SCAN+rVV10": 4.18, "r²SCAN": 4.13, "PBEsol": 4.84, "LDA": 4.7}, "e33_C_per_m2": {"r²SCAN+rVV10": 1.17, "r²SCAN": 1.1, "PBEsol": 1.06, "LDA": 1.14}, "e31_C_per_m2": {"r²SCAN+rVV10": -0.77, "r²SCAN": -0.75, "PBEsol": -0.75, "LDA": -0.78}, "e15_C_per_m2": {"r²SCAN+rVV10": -0.6, "r²SCAN": -0.57, "PBEsol": -0.56, "LDA": -0.59}, "d33f_pm_per_V": {"r²SCAN+rVV10": 5.09, "r²SCAN": 4.85, "PBEsol": 4.71, "LDA": 4.63}, "e31f_C_per_m2": {"r²SCAN+rVV10": -1.39, "r²SCAN": -1.32, "PBEsol": -1.29, "LDA": -1.38}, "thickness_coupling_kt2_percent": {"r²SCAN+rVV10": 6.9, "r²SCAN": 6.2, "PBEsol": 5.3, "LDA": 5.9}, "C33_GPa": {"r²SCAN+rVV10": 230, "r²SCAN": 228, "PBEsol": 225, "LDA": 247}, "C11_GPa": {"r²SCAN+rVV10": 199, "r²SCAN": 199, "PBEsol": 192, "LDA": 209}, "C12_GPa": {"r²SCAN+rVV10": 133, "r²SCAN": 129, "PBEsol": 125, "LDA": 139}, "C13_GPa": {"r²SCAN+rVV10": 124, "r²SCAN": 118, "PBEsol": 115, "LDA": 130}, "C44_GPa": {"r²SCAN+rVV10": 29, "r²SCAN": 31, "PBEsol": 30, "LDA": 31}, "sound_speed_along_c_km_per_s": {"r²SCAN+rVV10": 6.66, "r²SCAN": 6.64, "PBEsol": 6.56, "LDA": 6.76}, "gap_eV": {"r²SCAN+rVV10": 1.42, "r²SCAN": 1.47, "PBEsol": 0.94, "LDA": 1.03, "HSE06": 2.76}, "lattice_constants_A": {"r²SCAN+rVV10": [3.206, 5.33], "r²SCAN": [3.216, 5.343], "PBEsol": [3.207, 5.347], "LDA": [3.166, 5.284]}, "what_explains_them_in_r²SCAN+rVV10": {"c_over_a": 1.663, "mean_u": 0.3718, "least_and_most_buckling_of_a_column_A": [0.56, 0.73], "volume_per_cation_site_A3": 23.72, "density_g_per_cm3": 5.55, "by_element": {"Zn": {"coordination": 4.0, "bond_A": 1.959, "bader_charge_e": 1.28, "born_charge_11_33_e": [2.04, 2.14], "shift_against_O_pm_per_MV_per_cm": 0.28, "shift_against_O_pm_per_percent_of_strain": 1.05}, "Ca": {"coordination": 4.0, "bond_A": 2.183, "bader_charge_e": 1.53, "born_charge_11_33_e": [2.31, 2.33], "shift_against_O_pm_per_MV_per_cm": 0.37, "shift_against_O_pm_per_percent_of_strain": 3.54}, "O": {"coordination": 3.9, "bond_A": 1.968, "bader_charge_e": -1.3, "born_charge_11_33_e": [-2.06, -2.15]}}, "mean_stress_in_the_plane_GPa": -3.9, "effective_polar_frequency_11_33_per_cm": [411, 399], "ions'_part_of_the_permittivity_33": {"linear": 4.76, "between fields of ±1 MV/cm": 4.76}, "with_the_ions_clamped": {"e33_C_per_m2": -0.69, "C33_GPa": 321}, "ions'_part_of_e33_C_per_m2": {"linear": 1.86, "between strains of ±0.5%": 1.86}}}}, "changes": {"from": "ZnO with Ca on 8.33% of the cation sites, as a (0001) film at 0% biaxial strain", "the wurtzite phase's static permittivity along c": {"r²SCAN+rVV10": -0.58, "r²SCAN": -0.57, "PBEsol": -0.56, "LDA": -0.54, "methods_agree_on_the_sign": "yes"}, "the wurtzite phase's e33, in C/m²": {"r²SCAN+rVV10": -0.33, "r²SCAN": -0.33, "PBEsol": -0.32, "LDA": -0.33, "methods_agree_on_the_sign": "yes"}, "the wurtzite phase's d33 with its plane clamped, in pm/V": {"r²SCAN+rVV10": -3.03, "r²SCAN": -2.89, "PBEsol": -2.82, "LDA": -2.72, "methods_agree_on_the_sign": "yes"}, "the wurtzite phase's thickness coupling kt², in %": {"r²SCAN+rVV10": -5.6, "r²SCAN": -5.2, "PBEsol": -4.6, "LDA": -4.9, "methods_agree_on_the_sign": "yes"}, "the wurtzite phase's C33, in GPa": {"r²SCAN+rVV10": 45, "r²SCAN": 43, "PBEsol": 41, "LDA": 47, "methods_agree_on_the_sign": "yes"}}, "r²SCAN+rVV10_structure_of_the_wurtzite_phase": {"cell_A": [[9.617, 0.0, 0.0], [0.0, 11.105, 0.0], [0.0, 0.0, 10.66]], "fractional_positions": {"Zn": "0.9988 0.0029 0.9991; 0.1651 0.2504 0.9970; 0.0021 0.1685 0.2516; 0.1594 0.4160 0.2453; 0.9943 0.9990 0.4996; 0.1601 0.2516 0.5016; 0.9999 0.1673 0.7483; 0.1643 0.4176 0.7549; 0.9979 0.5009 0.9989; 0.1644 0.7492 0.9985; 0.0016 0.6673 0.2494; 0.1615 0.9163 0.2434; 0.9930 0.4986 0.5014; 0.1586 0.7532 0.4985; 0.0016 0.6643 0.7485; 0.1612 0.9148 0.7560; 0.3320 0.0005 0.0013; 0.5011 0.2454 0.0064; 0.3285 0.1714 0.2473; 0.5058 0.4100 0.2456; 0.5061 0.2464 0.4941; 0.3303 0.1616 0.7532; 0.3298 0.5030 0.0140; 0.4978 0.7509 0.9919; 0.3298 0.6770 0.2476; 0.5002 0.9214 0.2419; 0.5039 0.7542 0.5087; 0.3276 0.6691 0.7519; 0.5016 0.9169 0.7555; 0.6688 0.0017 0.9987; 0.8332 0.2490 0.9996; 0.6710 0.1641 0.2504; 0.8369 0.4114 0.2504; 0.6740 0.9961 0.4986; 0.8332 0.2481 0.4997; 0.6682 0.1592 0.7470; 0.8390 0.4138 0.7513; 0.6706 0.4999 0.0027; 0.8368 0.7527 0.9951; 0.8391 0.9210 0.2478; 0.6752 0.4963 0.5059; 0.8370 0.7501 0.5061; 0.6710 0.6690 0.7498; 0.8363 0.9179 0.7501", "Ca": "0.3346 0.9994 0.4968; 0.5000 0.4097 0.7600; 0.3308 0.5029 0.4838; 0.6659 0.6722 0.2548", "O": "0.0007 0.0062 0.1821; 0.1640 0.2518 0.1807; 0.9983 0.1639 0.4363; 0.1435 0.4092 0.4269; 0.0008 0.0016 0.6846; 0.1677 0.2509 0.6876; 0.9994 0.1680 0.9326; 0.1676 0.4187 0.9404; 0.9964 0.5023 0.1829; 0.1630 0.7506 0.1816; 0.9975 0.6632 0.4349; 0.1478 0.9126 0.4258; 0.0008 0.4987 0.6855; 0.1636 0.7524 0.6837; 0.0004 0.6655 0.9324; 0.1648 0.9168 0.9402; 0.3296 0.0036 0.1883; 0.5021 0.2429 0.1891; 0.3299 0.1855 0.4295; 0.5213 0.4095 0.4311; 0.3303 0.9943 0.7032; 0.4986 0.2285 0.6769; 0.3335 0.1679 0.9380; 0.4969 0.4165 0.9651; 0.3337 0.5025 0.2027; 0.4852 0.7599 0.1731; 0.3340 0.6929 0.4307; 0.5202 0.9095 0.4245; 0.3207 0.5063 0.6896; 0.4989 0.7498 0.6934; 0.3305 0.6647 0.9371; 0.5007 0.9202 0.9389; 0.6706 0.9999 0.1825; 0.8354 0.2469 0.1840; 0.6716 0.1608 0.4345; 0.8339 0.4120 0.4343; 0.6679 0.9938 0.6836; 0.8318 0.2482 0.6852; 0.6663 0.1680 0.9324; 0.8339 0.4149 0.9353; 0.6720 0.4886 0.1841; 0.8495 0.7597 0.1773; 0.6682 0.6648 0.4605; 0.8352 0.9115 0.4324; 0.6814 0.5043 0.6883; 0.8379 0.7523 0.6899; 0.6680 0.6666 0.9374; 0.8341 0.9195 0.9335"}}, "run_times": ["one phase's search with PET-MAD, and its r²SCAN+rVV10 relaxations in our DFT code, 2 runs (96 atoms): 113 to 169 s each on 4 vCPUs (AMD EPYC).", "one phase's r²SCAN+rVV10 relaxations in our DFT code as a clamped film, with starts and steps from PET-MAD (96 atoms): 92 s on 8 vCPUs (Intel Xeon).", "r²SCAN+rVV10 relaxations and responses to fields and strains, for 1 phase, in our DFT code (96 atoms): 110 s on one H100.", "the phases relaxed again in r²SCAN, in our DFT code, with steps from PET-MAD (96 atoms): 172 s on 8 vCPUs (Intel Xeon).", "r²SCAN relaxations and responses to fields and strains, for 1 phase, in our DFT code (96 atoms): 76 s on one H100.", "the phases relaxed again in PBEsol, in our DFT code, with steps from PET-MAD (96 atoms): 80 s on 8 vCPUs (AMD EPYC).", "PBEsol relaxations and responses to fields and strains, for 1 phase, in our DFT code (96 atoms): 67 s on one H100.", "the phases relaxed again in LDA, in our DFT code, with steps from PET-MAD (96 atoms): 122 s on 8 vCPUs (Intel Xeon).", "LDA relaxations and responses to fields and strains, for 1 phase, in our DFT code (96 atoms): 59 s on one H100.", "HSE06 single points in our DFT code, with a search for lower electronic states (96 atoms): 12 s on one H100."]}